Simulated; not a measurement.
{"series": "surface segregation, as the crystal changes (dopant: Bi; face: (001)-2×1; cover: Cl)", "what_changes": "the crystal", "about": "These values are gathered from the members' own records, and the series may have further members that aren't given here. A pair of members is compared in the methods that have both. The methods disagree on it if two put it in opposite orders, each by more than any stated margin, and it's otherwise too close to tell if one is within that margin. Signs are counted likewise. A percentage is null where the mean size is within the margin. Agreement between methods doesn't show that they're right.", "quantities": [{"quantity": "the segregation energy from a deep layer to the lowest site in the second outermost layer of the atoms that it replaces, with any cover left in place, in eV", "methods_and_checks": ["Plane-wave PAW DFT on slabs in the DFT code, with no zero-point terms. The structures were relaxed with r²SCAN+rVV10, and any other method is a single point on those. This sort of step missed our check against measurements. Against 6 measured segregation enthalpies on Si(001) and Ge(001), r²SCAN+rVV10 was off by 0.29 eV on average (53% of their mean size), and too low in 4. On the same structures the error was 0.30 eV (53%) in HSE06-D3(BJ), 0.26 eV (47%) in rev-vdW-DF2, 0.28 eV (51%) in RPBE. Of 9 differences over 0.3 eV between those cases, r²SCAN+rVV10 had the right sign in 8, and was off by 0.39 eV (72%) on average. The references are all one laboratory's, from growth that may not have reached equilibrium, and no compound was checked. RPBE has no dispersion term, so can put a state that dispersion binds, as it does a large adsorbed molecule, far too high. The methods' agreement is therefore also counted without it. "], "members": [{"member": "Ge, in a cell of four dimers", "note": "Its own record lists a doubt.", "r²SCAN+rVV10": -0.38, "HSE06-D3(BJ)": -0.31, "rev-vdW-DF2": -0.34, "RPBE": -0.29}, {"member": "Si", "note": "The program warned of one of its states in HSE06-D3(BJ).", "r²SCAN+rVV10": -0.27, "HSE06-D3(BJ)": -0.21, "rev-vdW-DF2": -0.26, "RPBE": -0.2}], "agreement": {"margin": 0.03, "all methods but RPBE": {"on_each_member's_sign": {"agree": 2, "disagree": 0}, "on_each_pair's_order": {"agree": 1, "disagree": 0}}, "all methods": {"on_each_member's_sign": {"agree": 2, "disagree": 0}, "on_each_pair's_order": {"agree": 1, "disagree": 0}}, "HSE06-D3(BJ) against r²SCAN+rVV10": {"on_each_member's_sign": {"agree": 2, "disagree": 0}, "on_each_pair's_order": {"agree": 1, "disagree": 0}, "mean_difference": 0.065, "mean_absolute_difference_as_percent_of_the_mean_size": 20.0, "mean_absolute_difference_in_changes_between_members_as_percent_of_their_mean_size": 9.1}, "rev-vdW-DF2 against r²SCAN+rVV10": {"on_each_member's_sign": {"agree": 2, "disagree": 0}, "on_each_pair's_order": {"agree": 1, "disagree": 0}, "mean_difference": 0.025, "mean_absolute_difference_as_percent_of_the_mean_size": 7.7, "mean_absolute_difference_in_changes_between_members_as_percent_of_their_mean_size": 27.3}, "RPBE against r²SCAN+rVV10": {"on_each_member's_sign": {"agree": 2, "disagree": 0}, "on_each_pair's_order": {"agree": 1, "disagree": 0}, "mean_difference": 0.08, "mean_absolute_difference_as_percent_of_the_mean_size": 24.6, "mean_absolute_difference_in_changes_between_members_as_percent_of_their_mean_size": 18.2}}}, {"quantity": "the segregation energy from a deep layer to a bare top site, whose covering atom goes to the gas as half a molecule, in eV", "methods_and_checks": ["Plane-wave PAW DFT on slabs in the DFT code, with no zero-point terms. The structures were relaxed with r²SCAN+rVV10, and any other method is a single point on those. This sort of step missed our check against measurements. Against 6 measured segregation enthalpies on Si(001) and Ge(001), r²SCAN+rVV10 was off by 0.29 eV on average (53% of their mean size), and too low in 4. On the same structures the error was 0.30 eV (53%) in HSE06-D3(BJ), 0.26 eV (47%) in rev-vdW-DF2, 0.28 eV (51%) in RPBE. Of 9 differences over 0.3 eV between those cases, r²SCAN+rVV10 had the right sign in 8, and was off by 0.39 eV (72%) on average. The references are all one laboratory's, from growth that may not have reached equilibrium, and no compound was checked. RPBE has no dispersion term, so can put a state that dispersion binds, as it does a large adsorbed molecule, far too high. The methods' agreement is therefore also counted without it. "], "members": [{"member": "Ge, in a cell of four dimers", "note": "Its own record lists a doubt.", "r²SCAN+rVV10": -0.38, "HSE06-D3(BJ)": -0.43, "rev-vdW-DF2": -0.29, "RPBE": -0.58}, {"member": "Si", "note": "The program warned of one of its states in HSE06-D3(BJ).", "r²SCAN+rVV10": -0.1, "HSE06-D3(BJ)": -0.09, "rev-vdW-DF2": -0.22, "RPBE": -0.5}], "agreement": {"margin": 0.03, "all methods but RPBE": {"on_each_member's_sign": {"agree": 2, "disagree": 0}, "on_each_pair's_order": {"agree": 1, "disagree": 0}}, "all methods": {"on_each_member's_sign": {"agree": 2, "disagree": 0}, "on_each_pair's_order": {"agree": 1, "disagree": 0}}, "HSE06-D3(BJ) against r²SCAN+rVV10": {"on_each_member's_sign": {"agree": 2, "disagree": 0}, "on_each_pair's_order": {"agree": 1, "disagree": 0}, "mean_difference": -0.02, "mean_absolute_difference_as_percent_of_the_mean_size": 12.5, "mean_absolute_difference_in_changes_between_members_as_percent_of_their_mean_size": 21.4}, "rev-vdW-DF2 against r²SCAN+rVV10": {"on_each_member's_sign": {"agree": 2, "disagree": 0}, "on_each_pair's_order": {"agree": 1, "disagree": 0}, "mean_difference": -0.015, "mean_absolute_difference_as_percent_of_the_mean_size": 43.8, "mean_absolute_difference_in_changes_between_members_as_percent_of_their_mean_size": 75.0}, "RPBE against r²SCAN+rVV10": {"on_each_member's_sign": {"agree": 2, "disagree": 0}, "on_each_pair's_order": {"agree": 1, "disagree": 0}, "mean_difference": -0.3, "mean_absolute_difference_as_percent_of_the_mean_size": 125.0, "mean_absolute_difference_in_changes_between_members_as_percent_of_their_mean_size": 71.4}}}]}